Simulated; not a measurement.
{"material": "amorphous Ga₀.₅La₀.₅O₁.₀₉N₀.₂₇ on 4H-SiC", "family": "amorphous insulators on GaN and silicon carbide", "design": {"channel": "4H-SiC", "host": "Ga", "guest": "La", "share": 0.5, "nitrogen": 0.2}, "what": "one cell of amorphous Ga₀.₅La₀.₅O₁.₀₉N₀.₂₇", "formula": "Ga22La22N12O48", "method": "Quenched from the melt with the learned potential PET-MAD, which also gave the vibrations, and relaxed with its cell in r²SCAN (our DFT code). The gap with vibrations is from one snapshot, so its difference from the gap at rest is noisy. A gap is at Γ. It passes over one filled level for every 20 anions, and up to as many empty ones that are spread over fewer than ten atoms. The optical permittivity is from r²SCAN in VASP.", "check_against_measurements": {"summary": "Barriers for holes were compared with 18 photoemission values from three groups, mostly of simple oxides on GaN. A change of insulator within one group's values was 0.63 eV off, against 1.03 eV for predicting no change, but among the metal oxides alone it was hardly better than predicting no change. Barriers for electrons failed the same check (1.6 eV off, no better than no change), and oxynitrides, the interface's own dipole and the other properties are unchecked.", "properties": {"barrier for holes": {"bar": "missed, with an error in a change of 0.63 eV, where 0.5 was allowed and predicting no change gives 1.03", "least_change_taken_as_resolved": "0.65 eV"}}, "failed": {"barrier for electrons": "an error in a change of 1.63 eV, against a bar of 0.50 and 1.60 for predicting no change"}}, "known_limit": "Against 12 measured cases on GaN and SiC, ten of this method's conduction edges were within about 0.8 eV, as often high as low. MgO's was about 3 eV too low, and that of an oxide of Al and Ti 1.5 eV too high. So a change in the barrier for electrons between insulators was no better than predicting none.", "caveats": ["By our own rule, a cell is partly crystallised if its cations' strongest Bragg peak is over half a perfect crystal's. Glassy ones have 0.15 to 0.4 of it, and some lie between.", "The hybrid's gaps of these glasses can miss those of real films by about 2 eV either way. Silica's is 9.9 eV against a measured 8.9 (Afanas'ev and Stesmans, 2000), and MgO's barriers on GaN are 2.3 eV for holes and 0.1 for electrons, against a measured 1.2 and 2.8 (Supardan and colleagues, 2019)."], "quench_ps": 14.1, "partly_crystallised": false, "density_g_cm3": 5.799, "optical_permittivity_zz": 4.331, "gap_ev": {"r2scan": 2.94, "hse06": 3.834, "dielectric_dependent_pbe0": 4.404, "dielectric_dependent_pbe0_with_vibrations": 4.338}, "cations": {"Ga": {"anions_around": 4.045, "median_bond_angstrom": 1.894}, "La": {"anions_around": 6.455, "median_bond_angstrom": 2.481}}, "largest_force_left_ev_angstrom": 0.018, "structure_from_learned_potential": {"lattice_angstrom": [[11.604, 0.0, 0.0], [0.0, 11.604, 0.0], [0.0, 0.0, 11.604]], "sites_fractional": [["O", 0.2514, 0.2569, 0.2564], ["Ga", 0.5565, 0.6179, 0.8484], ["Ga", 0.9777, 0.6666, 0.3761], ["O", 0.9004, 0.8952, 0.6604], ["Ga", 0.4713, 0.3755, 0.8156], ["La", 0.0952, 0.3948, 0.3062], ["O", 0.8299, 0.7261, 0.3754], ["Ga", 0.9534, 0.1496, 0.2234], ["O", 0.9745, 0.9879, 0.1943], ["O", 0.853, 0.9388, 0.9854], ["Ga", 0.824, 0.7807, 0.943], ["O", 0.7477, 0.9039, 0.2637], ["N", 0.2161, 0.9908, 0.2184], ["O", 0.0257, 0.199, 0.3559], ["La", 0.8013, 0.0579, 0.8185], ["Ga", 0.6936, 0.1734, 0.4614], ["O", 0.7777, 0.1822, 0.9665], ["O", 0.4237, 0.7339, 0.8454], ["Ga", 0.3022, 0.1249, 0.1758], ["O", 0.8696, 0.4096, 0.9234], ["O", 0.5882, 0.7784, 0.1797], ["Ga", 0.3879, 0.8116, 0.4791], ["O", 0.1403, 0.3999, 0.4978], ["La", 0.2459, 0.6232, 0.851], ["N", 0.0961, 0.169, 0.6037], ["O", 0.6213, 0.0289, 0.4545], ["O", 0.3638, 0.9677, 0.4658], ["O", 0.6472, 0.2704, 0.3445], ["O", 0.519, 0.7676, 0.3989], ["O", 0.6058, 0.992, 0.7678], ["La", 0.7494, 0.3759, 0.6912], ["La", 0.0774, 0.0209, 0.0161], ["La", 0.4887, 0.6155, 0.2436], ["O", 0.5445, 0.3108, 0.9531], ["O", 0.4738, 0.8193, 0.6322], ["N", 0.0175, 0.2356, 0.0971], ["O", 0.9499, 0.5307, 0.2882], ["La", 0.2102, 0.1054, 0.4214], ["O", 0.7979, 0.1269, 0.2068], ["Ga", 0.6228, 0.8422, 0.7145], ["La", 0.4292, 0.1001, 0.9111], ["O", 0.3524, 0.2216, 0.5098], ["O", 0.2071, 0.5378, 0.2205], ["O", 0.5389, 0.4922, 0.4059], ["O", 0.7459, 0.534, 0.5641], ["La", 0.0869, 0.9412, 0.6549], ["Ga", 0.9663, 0.2108, 0.5088], ["O", 0.0629, 0.9549, 0.4458], ["La", 0.5666, 0.6186, 0.5534], ["Ga", 0.0055, 0.4425, 0.8515], ["Ga", 0.8779, 0.2875, 0.0321], ["O", 0.1038, 0.3127, 0.8305], ["La", 0.5489, 0.8242, 0.9994], ["La", 0.5351, 0.9448, 0.2877], ["N", 0.0268, 0.6352, 0.5301], ["Ga", 0.0824, 0.9123, 0.2919], ["O", 0.0986, 0.517, 0.9576], ["O", 0.9504, 0.4836, 0.7107], ["La", 0.2474, 0.3316, 0.6558], ["La", 0.2001, 0.3486, 0.0332], ["N", 0.0812, 0.7517, 0.2794], ["N", 0.5437, 0.5885, 0.0101], ["O", 0.8741, 0.2213, 0.7298], ["N", 0.3417, 0.4341, 0.9104], ["La", 0.7404, 0.5306, 0.042], ["Ga", 0.464, 0.4465, 0.0214], ["O", 0.7799, 0.3646, 0.1435], ["O", 0.0258, 0.0543, 0.8268], ["Ga", 0.227, 0.6784, 0.3045], ["O", 0.7023, 0.786, 0.59], ["O", 0.1533, 0.8231, 0.0242], ["Ga", 0.0287, 0.1955, 0.7498], ["Ga", 0.7506, 0.7401, 0.2293], ["La", 0.6351, 0.2187, 0.1255], ["Ga", 0.1886, 0.6599, 0.5784], ["Ga", 0.3522, 0.8387, 0.7375], ["Ga", 0.7844, 0.9853, 0.1294], ["O", 0.6898, 0.5826, 0.2353], ["O", 0.6353, 0.2353, 0.596], ["N", 0.561, 0.493, 0.7434], ["La", 0.7597, 0.4513, 0.3606], ["Ga", 0.011, 0.4751, 0.5601], ["O", 0.4173, 0.2373, 0.7522], ["N", 0.6811, 0.7451, 0.839], ["La", 0.4457, 0.3192, 0.3514], ["N", 0.2939, 0.6815, 0.4549], ["N", 0.8318, 0.711, 0.0893], ["O", 0.3354, 0.7513, 0.2034], ["O", 0.455, 0.1341, 0.222], ["Ga", 0.2743, 0.8697, 0.1201], ["La", 0.4795, 0.085, 0.6079], ["O", 0.6273, 0.007, 0.0774], ["O", 0.2209, 0.5309, 0.6808], ["O", 0.9429, 0.7098, 0.8677], ["La", 0.8674, 0.6887, 0.6809], ["O", 0.3486, 0.9963, 0.7624], ["O", 0.8397, 0.1192, 0.4863], ["La", 0.8098, 0.9142, 0.4652], ["La", 0.0337, 0.6693, 0.0911], ["O", 0.4681, 0.4037, 0.1729], ["O", 0.9057, 0.362, 0.5036], ["O", 0.3867, 0.9377, 0.0296], ["O", 0.2667, 0.1546, 0.0194], ["N", 0.2091, 0.7772, 0.6967]]}, "structure_after_r2scan": {"lattice_angstrom": [[11.933, -0.032, -0.467], [-0.032, 11.579, -0.125], [-0.467, -0.125, 11.471]], "sites_fractional": [["O", 0.2489, 0.2501, 0.2677], ["Ga", 0.5536, 0.6107, 0.8501], ["Ga", 0.9794, 0.672, 0.3736], ["O", 0.9022, 0.8847, 0.6403], ["Ga", 0.4771, 0.3675, 0.8226], ["La", 0.0713, 0.387, 0.3027], ["O", 0.8376, 0.7386, 0.3752], ["Ga", 0.9591, 0.1414, 0.217], ["O", 0.9895, 0.9851, 0.1862], ["O", 0.8248, 0.9381, 0.9766], ["Ga", 0.8065, 0.7772, 0.9374], ["O", 0.7449, 0.9112, 0.2554], ["N", 0.2296, 0.9818, 0.2328], ["O", 0.0227, 0.1904, 0.3602], ["La", 0.8093, 0.0651, 0.8093], ["Ga", 0.6939, 0.1794, 0.4657], ["O", 0.7702, 0.1987, 0.9509], ["O", 0.4227, 0.7148, 0.8422], ["Ga", 0.2979, 0.121, 0.1848], ["O", 0.878, 0.4205, 0.9269], ["O", 0.5867, 0.7858, 0.1711], ["Ga", 0.3827, 0.8158, 0.4762], ["O", 0.1379, 0.3944, 0.5005], ["La", 0.2459, 0.6232, 0.8509], ["N", 0.099, 0.1673, 0.6095], ["O", 0.6089, 0.0439, 0.4423], ["O", 0.3525, 0.9713, 0.5026], ["O", 0.6505, 0.2785, 0.3456], ["O", 0.4986, 0.7906, 0.3823], ["O", 0.65, 0.9862, 0.7089], ["La", 0.7592, 0.3766, 0.7054], ["La", 0.0844, 0.0279, 0.0172], ["La", 0.4904, 0.6267, 0.2393], ["O", 0.5425, 0.3177, 0.9755], ["O", 0.4758, 0.7979, 0.63], ["N", 0.0169, 0.2395, 0.1016], ["O", 0.938, 0.5292, 0.3], ["La", 0.2119, 0.1121, 0.4328], ["O", 0.8071, 0.1242, 0.1919], ["Ga", 0.6262, 0.8313, 0.7022], ["La", 0.4278, 0.1091, 0.9457], ["O", 0.3605, 0.2357, 0.5154], ["O", 0.178, 0.5221, 0.2139], ["O", 0.5337, 0.4963, 0.3993], ["O", 0.7421, 0.5263, 0.5724], ["La", 0.0839, 0.9356, 0.645], ["Ga", 0.9662, 0.2083, 0.5093], ["O", 0.0796, 0.9533, 0.4446], ["La", 0.5603, 0.6022, 0.5638], ["Ga", 0.0104, 0.4373, 0.8557], ["Ga", 0.8788, 0.2917, 0.0304], ["O", 0.1094, 0.3134, 0.8398], ["La", 0.5393, 0.8285, 0.9866], ["La", 0.5273, 0.9536, 0.2681], ["N", 0.0316, 0.6375, 0.5319], ["Ga", 0.0914, 0.9071, 0.2917], ["O", 0.1066, 0.5243, 0.9573], ["O", 0.9615, 0.4864, 0.7108], ["La", 0.2509, 0.335, 0.6657], ["La", 0.2154, 0.3646, 0.0514], ["N", 0.0796, 0.746, 0.2745], ["N", 0.5457, 0.5877, 0.0145], ["O", 0.8886, 0.2297, 0.732], ["N", 0.3417, 0.4284, 0.8986], ["La", 0.7386, 0.5296, 0.0485], ["Ga", 0.4574, 0.4541, 0.0226], ["O", 0.7904, 0.3657, 0.1483], ["O", 0.0261, 0.0498, 0.8245], ["Ga", 0.2191, 0.6625, 0.2976], ["O", 0.6961, 0.7643, 0.5808], ["O", 0.1499, 0.8305, 0.0182], ["Ga", 0.0377, 0.1933, 0.7534], ["Ga", 0.7516, 0.7456, 0.2253], ["La", 0.6476, 0.2248, 0.1332], ["Ga", 0.193, 0.6644, 0.5735], ["Ga", 0.3655, 0.8308, 0.7349], ["Ga", 0.7698, 0.9846, 0.118], ["O", 0.6894, 0.5894, 0.2387], ["O", 0.6453, 0.2384, 0.6038], ["N", 0.5634, 0.4799, 0.7491], ["La", 0.7625, 0.4594, 0.3712], ["Ga", 0.0201, 0.4755, 0.5618], ["O", 0.425, 0.2234, 0.7659], ["N", 0.6672, 0.74, 0.8366], ["La", 0.441, 0.3203, 0.3485], ["N", 0.2924, 0.6803, 0.4519], ["N", 0.8264, 0.7125, 0.0875], ["O", 0.314, 0.7208, 0.1852], ["O", 0.453, 0.1488, 0.205], ["Ga", 0.2726, 0.8615, 0.1269], ["La", 0.4905, 0.0908, 0.6183], ["O", 0.6148, 0.0212, 0.0642], ["O", 0.2246, 0.5347, 0.6759], ["O", 0.928, 0.7168, 0.868], ["La", 0.8719, 0.6843, 0.6688], ["O", 0.4191, 0.9687, 0.8031], ["O", 0.8365, 0.1188, 0.4909], ["La", 0.7823, 0.9143, 0.47], ["La", 0.028, 0.678, 0.0734], ["O", 0.4116, 0.4235, 0.1679], ["O", 0.9117, 0.3617, 0.4986], ["O", 0.3925, 0.9321, 0.0636], ["O", 0.2571, 0.1518, 0.0258], ["N", 0.2179, 0.7853, 0.6956]]}, "run_times": ["r²SCAN and HSE06 on the channel's crystal in our DFT code (8 atoms): 8 s on 16 vCPUs (Intel Xeon).", "melt, quench and vibrations of the glass with PET-MAD, 6 runs (104 atoms): 1,537 to 4,148 s each on 4 vCPUs (AMD EPYC).", "r²SCAN relaxation of the glass in our DFT code, 6 runs (104 atoms): 262 to 788 s each on 16 vCPUs (Intel Xeon).", "levels of the glass in our DFT code, once with HSE06 and twice with dielectric-dependent PBE0, 6 runs (104 atoms): 551 to 705 s each on 16 vCPUs (Intel Xeon).", "melt and quench of the insulator on the channel with PET-MAD, 10 runs (278 atoms): 1,069 to 2,446 s each on 16 vCPUs (AMD EPYC).", "r²SCAN relaxation of the stack in our DFT code, 10 runs (374 atoms): 213 to 881 s each on 16 vCPUs (Intel Xeon)."]}